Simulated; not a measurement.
{"material": "amorphous Al₅₄Si₄₆ oxynitride with 5% N", "family": "silicate, aluminate and oxynitride glasses", "design": {"Al": 54, "Mg": 0, "Sr": 0, "La": 0, "Y": 0, "Sc": 0, "Ta": 0, "Ti": 0, "nitrogen": 5}, "nominal_atomic_percent": {"Al": 20.09, "Si": 17.11, "O": 59.66, "N": 3.14}, "method": "A learned potential (a NEP fitted to r²SCAN) cooled 16 melts of about 401 atoms from 3675 K at 7 K/ps in LAMMPS. Anions were kept from pairing in the melts, and any percentage of N in the name is of the anions. The densities and neighbours are the potential's, at 300 K, over the 16 that stayed amorphous. The mean coordination counts the anions around a cation, which lie within 2.4 Å of Al and 2.1 Å of Si, or 0.1 Å more for nitrogen. The neighbours are counted in the same way. The rest are means over small cells, which the potential quenched faster. r²SCAN in the DFT code relaxed the atoms without spin, in a cell whose volume the potential had set, and HSE06 was run on the result. A gap lies between a cell's highest filled and lowest empty levels at Γ, so tail and defect states count. The formation energy is from the elements' crystals and O₂ and N₂ molecules, with no correction. The quench is many orders of magnitude faster than any real melt's, and the glass has no hydrogen or pores, so a deposited film may be denser or lighter. This composition may crystallise, unmix or lose nitrogen when it is really melted.", "check_against_measurements": {"summary": "This method's density was compared with 56 measurements on bulk silicate, aluminate and oxynitride glasses, of which 23 were new after the potential's last refit. It was 4% low on average and 11% low at worst, in the only glass with Ta, and a change between two glasses was off by 3.7% (root mean square). Only one glass had Ti, and every one with nitrogen also had Mg, Sr, Sc, Y or La. The number density is the same quantity over the known mean mass, so it has the same errors. No deposited film was compared, and nor was any gap, formation energy or coordination number.", "properties": {"density": {"bar": "met", "least_change_taken_as_resolved": "8%"}, "number density": {"bar": "met", "least_change_taken_as_resolved": "8%"}}}, "density_g_per_cm3": {"mean": 2.589, "standard_error": 0.008}, "atoms_per_nm3": {"mean": 77.126, "standard_error": 0.252}, "mean_coordination": {"mean": 4.168, "standard_error": 0.007}, "formation_energy_ev_per_atom": {"mean": -2.889, "standard_error": 0.013}, "r2scan_gap_ev": {"mean": 3.977, "standard_error": 0.07}, "hse06_gap_ev": {"mean": 4.972, "standard_error": 0.082}, "each_glass_density_g_per_cm3": [2.528, 2.617, 2.562, 2.594, 2.582, 2.591, 2.571, 2.556, 2.572, 2.603, 2.609, 2.537, 2.609, 2.622, 2.662, 2.6], "neighbours": {"Al": {"O": {"number": 4.1, "distance_angstrom": 1.817}, "N": {"number": 0.207, "distance_angstrom": 1.881}}, "Si": {"O": {"number": 3.672, "distance_angstrom": 1.633}, "N": {"number": 0.334, "distance_angstrom": 1.717}}}, "small_cells": {"asked": 6, "relaxed": 6, "with_hse06": 6, "whose_relaxation_ended_early": 0, "with_crystalline_order": 0}, "run_times": ["a learned potential's quench at 7 K/ps in LAMMPS, 4 melts to a run, 4 runs (398 to 403 atoms): 3,898 to 4,359 s each on 4 vCPUs (AMD EPYC).", "a learned potential's quench of 6 small cells in LAMMPS (78 atoms): 241 s on 4 vCPUs (AMD EPYC).", "r²SCAN relaxation, 6 runs (78 to 83 atoms): 22 to 132 s each on 16 vCPUs (AMD EPYC).", "r²SCAN single point, 6 runs (78 to 83 atoms): 7 to 15 s each on 16 vCPUs (AMD EPYC, Intel Xeon).", "HSE06 single point, 6 runs (78 to 83 atoms): 13 to 27 s each on 16 vCPUs (AMD EPYC)."]}